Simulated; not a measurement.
{"formula": "Ti3RuCu2", "space_group": "P4/mmm", "property": "relaxed structure and formation energy", "method": {"name": "r²SCAN", "program": "dft", "known_error": "On alloys and other crystals with few anions or none in our tests, it missed measured formation enthalpies by 0.05 eV per atom and volumes by 1.5% on average. Its competing phases and elements may have used any of our builds. Put on one zero, their energies agreed within 0.13 meV per atom in nine of ten, but about one magnetic run in fifty ended in another state."}, "notes": ["A learned potential took the relaxation's first steps, and DFT finished it. No distortion of lower symmetry was looked for, except any that an order of spins or orbitals brings, so the crystal may be unstable against one.", "The hull is built from a list of measured and predicted phases of these elements, in the same method. Most of those were relaxed by a learned potential and then loosely by DFT, which in a few left the potential's cell as it was.", "In our tests the cohesive energies of 22 transition metals missed by 0.4 eV per atom on average, and a compound carries its elements' errors in proportion.", "The states at the Fermi level are averaged over about 0.1 eV.", "A label such as Ti1 counts that element's sites, in the structure's order.", "The formation energy is relative to ω-Ti (lower in r²SCAN than its usual form), hcp Ru and fcc Cu.", "Our list of phases has no other structure of this formula, so none was compared.", "r²SCAN can give a metal moments that are too large, or that the real one lacks, and can choose the wrong order."], "caution": "Some of these results are doubtful; see the notes after them.", "values": {"formation_energy_eV_per_atom": -0.318, "energy_above_hull_meV_per_atom": 56, "cohesive_energy_eV_per_atom": 5.01, "band_gap_eV": 0.0, "states_at_fermi_level_per_eV_per_atom": 0.6, "unenhanced_sommerfeld_coefficient_mJ_per_K2_per_mol_of_atoms": 1.42, "density_g_per_cm3": 7.16, "volume_Å3_per_atom": 14.38, "magnetic_order": "ferromagnetic", "kind_of_order_is_decided_in_this_method": false, "net_moment_μB_per_formula_unit": 1.27, "dimensions_of_bonding": 3, "is_polar": false, "nearest_neighbours_Å": {"Ti–Cu": 2.61, "Ti–Ru": 2.65}, "neighbours": {"Ti1": "8 Cu at 2.70 Å and 6 Ti (2 at 3.05 and 4 at 3.07 Å)", "Ti2": "4 Cu at 2.61 Å, 4 Ru at 2.65 Å and 6 Ti (1 at 3.04, 1 at 3.05 and 4 at 3.07 Å)", "Ru": "8 Ti at 2.65 Å, 2 Cu at 2.97 Å and 4 Ru at 3.07 Å", "Cu": "8 Ti (4 at 2.61 and 4 at 2.70 Å), 1 Ru at 2.97 Å and 4 Cu at 3.07 Å"}, "lowest_mixture_of_other_formulas": [{"formula": "TiCu", "space_group": "P4/nmm", "share_of_atoms": 0.667, "formation_energy_eV_per_atom": -0.143, "structure_is_from": "the Materials Project"}, {"formula": "TiRu", "space_group": "Pm-3m", "share_of_atoms": 0.333, "formation_energy_eV_per_atom": -0.839, "structure_is_from": "the Materials Project"}], "energy_above_that_mixture_meV_per_atom": 56}, "structure": {"cell": {"a": 3.072, "c": 9.137}, "sites": [["Ti", "1a", 0, 0, 0], ["Ti", "2g", 0, 0, 0.3334], ["Ru", "1d", 0.5, 0.5, 0.5], ["Cu", "2h", 0.5, 0.5, 0.1753]], "relaxed_in": "r²SCAN", "before_relaxation": {"source": "a calculated one from the Alexandria database", "space_group": "P4/mmm", "cell": {"a": 3.091, "c": 9.2}, "sites": [["Ti", "1a", 0, 0, 0], ["Ti", "2g", 0, 0, 0.3343], ["Ru", "1d", 0.5, 0.5, 0.5], ["Cu", "2h", 0.5, 0.5, 0.1708]]}}, "notes_on_the_results": {"notes": ["The magnetic order is undecided, since the lowest states are too close to rank with confidence."]}, "run_times": {"relaxation_and_ground_state": ["The learned potential PET-MAD, first guess at the structure, which DFT may not use (6 atoms): 13 s on 4 vCPUs (AMD EPYC).", "r²SCAN single point, 11 runs: from 7 s (6 atoms, 486 k-points, light settings) to 22 s (12 atoms, 324 k-points, spin-polarised, light settings) on 4 vCPUs (AMD EPYC), summing to 2.5 min.", "r²SCAN single point, 5 runs (spin-polarised): from 9 s (12 atoms, 300 k-points, light settings) to 28 s (24 atoms, 192 k-points, light settings) on 16 vCPUs (AMD EPYC), summing to 93 s.", "r²SCAN relaxation (6 atoms, 432 k-points, spin-polarised, 6 steps): 9 s on 16 vCPUs (AMD EPYC).", "r²SCAN single point, 2 runs (12 atoms, spin-polarised, light settings): 21 s (243 k-points) and 28 s (294 k-points) on 4 vCPUs (AMD EPYC).", "r²SCAN single point with band energies (6 atoms, 1,024 k-points, bands at 234 k-points, spin-polarised): 13 s on 16 vCPUs (AMD EPYC).", "Together these used 45 vCPU-minutes."]}}